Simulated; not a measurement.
{"formula": "C26H22N4O10Zn2", "space_group": "P-1", "property": "band gap", "method": {"name": "HSE06, without phonons or spin–orbit coupling, but for the values that name the coupling", "program": "dft", "known_error": "In our tests on 150 semiconductors to which it gave 1 to 4 eV, HSE06 missed the measured gap by 0.3 eV on average, and was up to about 1 eV too narrow in ionic ones."}, "notes": ["Coordinates of k are in the reciprocal axes of the conventional cell."], "values": {"band_gap_eV": 3.8, "gap_type": "direct", "valence_top_at": "zone-boundary point k = (0.5, −0.5, 0.5)", "conduction_bottom_at": "zone-boundary point k = (0.5, −0.5, 0.5)", "least_direct_gap_eV": 3.8, "band_gap_with_spin_orbit_eV": 3.8}, "structure": {"cell": {"a": 8.038, "b": 8.299, "c": 10.092, "alpha": 101.07, "beta": 99.79, "gamma": 106.09}, "sites": [["N", "2i", 0.162, 0.2353, 0.4088], ["N", "2i", 0.2879, 0.0518, 0.4744], ["H", "2i", 0.071, 0.9545, 0.734], ["H", "2i", 0.0867, 0.8145, 0.3526], ["H", "2i", 0.0844, 0.8752, 0.9864], ["H", "2i", 0.113, 0.4392, 0.8968], ["H", "2i", 0.1699, 0.0716, 0.1221], ["H", "2i", 0.3007, 0.9306, 0.0958], ["H", "2i", 0.3648, 0.8533, 0.5356], ["H", "2i", 0.4161, 0.3242, 0.5567], ["H", "2i", 0.419, 0.2378, 0.7916], ["H", "2i", 0.4705, 0.2015, 0.2143], ["H", "2i", 0.4794, 0.0638, 0.6464], ["Zn", "2i", 0.1617, 0.467, 0.3902], ["C", "2i", 0.0527, 0.0701, 0.34], ["C", "2i", 0.1301, 0.9543, 0.3798], ["C", "2i", 0.2119, 0.5566, 0.68], ["C", "2i", 0.2029, 0.9821, 0.0449], ["C", "2i", 0.2421, 0.5382, 0.926], ["C", "2i", 0.2619, 0.5169, 0.1712], ["C", "2i", 0.3027, 0.2202, 0.489], ["C", "2i", 0.3129, 0.6138, 0.8276], ["C", "2i", 0.3392, 0.5923, 0.0639], ["C", "2i", 0.4252, 0.9891, 0.5386], ["C", "2i", 0.4276, 0.1993, 0.996], ["C", "2i", 0.4783, 0.7442, 0.8654], ["C", "2i", 0.5036, 0.7216, 0.102], ["O", "2i", 0.0497, 0.462, 0.6504], ["O", "2i", 0.1356, 0.3793, 0.1382], ["O", "2i", 0.2713, 0.0688, 0.9467], ["O", "2i", 0.2919, 0.6007, 0.5885], ["O", "2i", 0.3289, 0.6045, 0.2992]], "relaxed_in": "r²SCAN+rVV10", "starting_structure": "a measured one from the Crystallography Open Database"}, "ground_state": {"method": "r²SCAN+rVV10", "program": "dft", "energy_above_hull_meV_per_atom": 203, "band_gap_eV": 3.0, "magnetic_order": "none"}, "notes_on_the_results": {"notes": ["Spin–orbit coupling doesn't change the gap in r²SCAN on this structure, and so is taken not to change HSE06's."]}, "run_times": {"this_property": ["HSE06 single point with band energies (64 atoms, 12 k-points, bands at 6 k-points): 47 s on 32 vCPUs (AMD EPYC).", "r²SCAN single point, 2 runs (64 atoms): 10 s (18 k-points) and 25 s (72 k-points) on 16 vCPUs (AMD EPYC).", "r²SCAN single point with band energies, 3 runs (64 atoms, 18 k-points): from 14 s (bands at 24 k-points) to 40 s (bands at 96 k-points) on 16 vCPUs (AMD EPYC), summing to 72 s.", "r²SCAN+SOC single point with band energies (64 atoms, 18 k-points, with a search for the band edges over many further k-points): 40 s on 16 vCPUs (AMD EPYC).", "Together these used 64 vCPU-minutes.", "Of these, the runs added for a study of the band edges with spin–orbit coupling (methods run: r²SCAN, r²SCAN+SOC) used 39 vCPU-minutes.", "A calculation may also rest on runs that weren't added for it."]}}